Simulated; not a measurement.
{"formula": "La2MnIr4Ge3", "space_group": "P-4m2", "property": "Mössbauer parameters", "of": {"nucleus": "193Ir"}, "method": {"name": "r²SCAN", "program": "dft", "known_error": "These runs use the DFT code's usual PAW data, as the ground state did."}, "notes": ["The hyperfine field rests on the calculated magnetic order, leaves out its orbital and dipolar parts, which can be as large, and isn't given as a value. It has hardly been tested at this nucleus, and may be several times off.", "Spin–orbit coupling is left out, which can move the gradients at and beside Ir. In our tests it moved some heavy elements' by next to nothing, and Bi's in Bi₂Se₃ by over half.", "The gradients are those of the magnetic state, whose order, uneven filling of the orbitals or slight distortion can give a site a gradient or an asymmetry that the structure's symmetry forbids.", "The remaining notes are on the crystal's structure and ground state.", "r²SCAN can give a metal moments that are too large, or that the real one lacks, and can choose the wrong order."], "structure": {"cell": {"a": 4.231, "c": 10.432}, "sites": [["La", "2g", 0, 0.5, 0.2502], ["Mn", "1a", 0, 0, 0], ["Ir", "1c", 0.5, 0.5, 0.5], ["Ir", "1d", 0, 0, 0.5], ["Ir", "2g", 0, 0.5, 0.8675], ["Ge", "1b", 0.5, 0.5, 0], ["Ge", "2g", 0, 0.5, 0.6279]], "relaxed_in": "r²SCAN", "starting_structure": "a calculated one from the Alexandria database"}, "values": {"sites": {"Ir1": {"isomer_shift_mm_per_s": -0.43, "quadrupole_splitting_mm_per_s": 1.32, "Vzz_1e21_V_per_m2": 8.57, "asymmetry": 0, "Vzz_axis": "along c", "contact_hyperfine_field_T": null}, "Ir2": {"isomer_shift_mm_per_s": -0.5, "quadrupole_splitting_mm_per_s": 0.61, "Vzz_1e21_V_per_m2": 3.97, "asymmetry": 0, "Vzz_axis": "along c", "contact_hyperfine_field_T": null}, "Ir3": {"isomer_shift_mm_per_s": 1.08, "quadrupole_splitting_mm_per_s": 3.57, "Vzz_1e21_V_per_m2": 22.8, "asymmetry": 0.32, "Vzz_axis": "at right angles to c", "contact_hyperfine_field_T": null}}, "mean_isomer_shift_mm_per_s": 0.3}, "ground_state": {"method": "r²SCAN", "program": "dft", "energy_above_hull_meV_per_atom": 0, "magnetic_order": "antiferromagnetic"}, "notes_on_the_results": {"notes": ["The parameters are for atoms at rest. Velocities are for the γ ray of 73 keV. The splitting has the sign of eQVzz, for the ground level's tabulated quadrupole moment Q of +751 mb (Stone, IAEA, INDC(NDS)-0833, 2021). A site's number counts its element's sites in the structure's order.", "At Ir1 the calculation gives a contact hyperfine field of zero.", "At Ir2 the calculation gives a contact hyperfine field of zero.", "At Ir3 the calculation gives a contact hyperfine field of zero.", "By Löwdin's projections in the DFT code, Ir1's d orbitals hold 8.07 electrons, and dxy + dx²−y² − (dxz + dyz)/2 − dz² is −0.18, with z along the axis of Vzz; Ir2's d orbitals hold 8.07 electrons, and dxy + dx²−y² − (dxz + dyz)/2 − dz² is −0.17, with z along the axis of Vzz; Ir3's d orbitals hold 8.18 electrons, and dxy + dx²−y² − (dxz + dyz)/2 − dz² is −0.07, with z along the axis of Vzz. These counts move charge from anions to cations, so they compare only between sites with like neighbours, and to about 0.03 electron. A positive imbalance makes Vzz more positive, but uneven p orbitals, which aren't counted, often outweigh it.", "The isomer shift is against Ir metal, from the density at the nucleus by a straight line that is fitted to the measured shifts of 7 sites. So few sites make the known error itself unsure, and five of them are complex ions, which we calculated in salts of our own choice."]}, "run_times": {"this_property": ["r²SCAN single point with electric field gradients (20 atoms, 512 k-points, spin-polarised): 1.9 min on 16 vCPUs (Intel Xeon).", "r²SCAN single point with electric field gradients on a coarser k-mesh as a check (20 atoms, 243 k-points, spin-polarised): 5.1 min on 4 vCPUs (Intel Xeon).", "r²SCAN single point (20 atoms, 243 k-points, spin-polarised): 67 s on 16 vCPUs (AMD EPYC).", "Together these used 69 vCPU-minutes."]}}